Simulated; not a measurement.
{"formula": "MoSeS", "space_group": "P-6m2", "property": "point defect", "of": {"defect": "interstitial S"}, "method": {"name": "r²SCAN+rVV10 supercell at one k-point, searched from several starting structures in PBEsol, corrected for its size, and set against HSE06's band edges", "program": "VASP 6.6.1, with our DFT code for the band edges and the permittivity, and pydefect 0.10.1 for the correction", "known_error": "This sort of defect wasn't checked systematically, but donors' levels deeper than 0.1 eV were 0.4 eV from measured ones on average, and anion vacancies' 0.6 eV; formation energies were 0.5 eV off for Schottky and Frenkel pairs, nearly all in halides, and a like calculation of neutral oxygen vacancies was 0.8 eV off."}, "notes": ["Charges from 0 to −2 were calculated, in a supercell of 54 atoms whose images lie 9.7 Å apart. There, at one mean-value k-point, away from Γ, VASP relaxed nine defect structures with PBEsol, and then, with r²SCAN+rVV10, the best at each charge that the defect held. A relaxation stops, often at its first step in the second functional, once it is predicted to gain under 4 meV more in the first or 8 meV in the second, and that gain is counted. One that runs out of steps may have up to 50 meV left. The size correction (after Kumagai and Oba) uses a static permittivity of 6.4 to 15.8 by axis.", "Only its likeliest places were calculated, so a lower one may have been missed. Only the nearest neighbours are listed, so longer bonds may be left out."], "caution": "Some of these results are doubtful; see the notes after them.", "values": {"host_band_gap_eV": 0.99, "stable_charges": [0], "further_charges_may_be_stable": true, "transition_levels": [], "formation_energy_with_fermi_level_at_valence_band_top_eV": {"0": 3.43, "-1": 5.02, "-2": 6.08}, "formation_energy_with_fermi_level_in_mid_gap_eV": 3.43, "growth_for_these_energies": {"favours_the_defect": "most", "chemical_potentials_from_elements_at_0_K_eV": {"S": -0.35}, "in_equilibrium_with": ["the phases into which the crystal would decompose, in its place", "elemental Se", "solid MoS₂ from the Materials Project", "solid Mo₃Se₄S₂ from our own calculations"]}, "opposite_growth": {"chemical_potentials_from_elements_at_0_K_eV": {"S": -1.49}, "in_equilibrium_with": ["the phases into which the crystal would decompose, in its place", "elemental Mo", "solid MoS₂ from the Materials Project"], "adds_to_formation_energy_eV": 1.13}}, "structure": {"cell": {"a": 3.237, "c": 12.766}, "sites": [["Mo", "1a", 0, 0, 0], ["Mo", "1d", "1/3", "2/3", 0.5], ["Se", "2g", 0, 0, 0.3683], ["S", "2h", "1/3", "2/3", 0.1204]], "relaxed_in": "r²SCAN+rVV10", "starting_structure": "a calculated one from the Alexandria database"}, "ground_state": {"method": "r²SCAN+rVV10", "program": "our DFT code", "energy_above_hull_meV_per_atom": 13, "magnetic_order": "none"}, "notes_on_the_results": {"notes": ["Aligned by the mean electrostatic potential, HSE06's valence-band top lies 0.25 eV below r²SCAN+rVV10's, and its conduction-band bottom 0.06 eV above r²SCAN+rVV10's, whose gap is 0.67 eV with the supercell's settings. Unless it is said below, a deep level stays put while those edges move, so its depth changes by that edge's shift.", "The defect is neutral at every Fermi level, with no level in the gap.", "At a charge of 0, it has 1 S at 1.96 Å and 1 Se at 2.42 Å.", "At a charge of −2 it or the atoms near it can rearrange, but the best such structure that was found misses being stable by 0.67 eV where it comes nearest: it has 3 S at 2.53 Å and 3 Se at 2.62 Å.", "These energies put the crystal 13 meV per atom above its competing phases of other formulas, which is within the functional's error, so it is taken as level with them, which narrows the chemical potentials' range or fixes them. From its element at 0 K, whatever else that would form, it costs 0.35 eV less.", "At a charge of 0 at least one starting structure didn't settle, or rearranged the whole cell, and is left out. No run was made at a positive charge, since the search stops where PBEsol shows no level of the defect's own for more holes, so such a state isn't ruled out.", "The remaining notes are on the crystal's structure and ground state.", "At its size, the gap in r²SCAN+rVV10 is typically 20 to 40% too narrow, by our tests, and can be under half the real one."]}, "run_times": {"this_property": ["Our DFT code, r²SCAN single point, 2 runs (6 atoms): 5 s (98 k-points) and 7 s (432 k-points) on 4 vCPUs (AMD EPYC).", "Our DFT code, r²SCAN single point with band energies, 3 runs (6 atoms): from 6 s (300 k-points, bands at 13 k-points) to 13 s (300 k-points, bands at 124 k-points) on 4 vCPUs (AMD EPYC), summing to 30 s.", "Our DFT code, HSE06 single point with band energies (6 atoms, 243 k-points, bands at 2 k-points): 40 s on 16 vCPUs (AMD EPYC).", "Our DFT code, HSE06 single point (6 atoms, 243 k-points): 28 s on 16 vCPUs (AMD EPYC).", "Our DFT code, r²SCAN DFPT Γ-point phonons, permittivity and Born charges with their ground state (6 atoms, 300 k-points, further k-points of its own for the field's response): 24 s on 16 vCPUs (AMD EPYC).", "pydefect, finite-size charge corrections, 6 runs: 2 to 3 s each on 4 vCPUs (AMD EPYC), summing to 14 s.", "Its runs, timed or not, include those on the perfect crystal, and any on an element, but not those behind its hull of competing phases."]}}